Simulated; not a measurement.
{"formula": "C8H16Cl2O4Pu", "space_group": "P-1", "property": "electric field gradients and quadrupole couplings", "method": {"name": "r²SCAN+rVV10", "program": "dft", "known_error": "In our tests on 74 crystals, none a known magnet or with a U, 83 quadrupole couplings lay typically 10% from the measured ones, but small ones can be far off, and in four salts with nearly degenerate d orbitals Fe's Mössbauer splittings were mostly 1.6 to 3 times too large."}, "notes": ["The gradients are for atoms at rest. Vzz is the tensor's principal value of largest size. A coupling is the size of eQVzz/h, for the isotope's tabulated quadrupole moment Q (Stone, IAEA, INDC(NDS)-0833, 2021). A site's number counts its element's sites in the structure's order.", "Spin–orbit coupling is left out, which can move the gradients at and beside Pu. In our tests it moved some heavy elements' by next to nothing, and Bi's in Bi₂Se₃ by over half.", "The gradients are those of the magnetic state, whose order, uneven filling of the orbitals or slight distortion can give a site a gradient or an asymmetry that the structure's symmetry forbids. Where it makes a site's atoms differ, the largest is given. An NQR line leaves out the hyperfine field of that order, which would split it.", "Our tests had no ²H. Where water or a CH₃, NH₃ or NH₄ group turns, a measured coupling is an average, and can be far smaller.", "The remaining notes are on the crystal's structure and ground state.", "A partly filled 5f shell has several states in r²SCAN, and a calculation can end in one that is up to 0.1 eV per atom above the lowest, with another gap and another ranking of the magnetic orders.", "r²SCAN puts the filled 5f levels of plutonium too high and the empty ones too low, so the real gap may be much wider than r²SCAN's.", "r²SCAN+rVV10 can choose the wrong magnetic order, or give one to a crystal that really has none."], "caution": "Some of these results are doubtful; see the notes after them.", "values": {"sites": {"Pu": {"Vzz_1e21_V_per_m2": null}, "H1": {"Vzz_1e21_V_per_m2": 2.7, "asymmetry": 0.01, "isotope": "2H", "quadrupole_coupling_size_MHz": 0.187, "highest_NQR_line_MHz": 0.141}, "H2": {"Vzz_1e21_V_per_m2": 2.72, "asymmetry": 0.01, "isotope": "2H", "quadrupole_coupling_size_MHz": 0.188, "highest_NQR_line_MHz": 0.142}, "H3": {"Vzz_1e21_V_per_m2": 2.67, "asymmetry": 0.06, "isotope": "2H", "quadrupole_coupling_size_MHz": 0.184, "highest_NQR_line_MHz": 0.141}, "H4": {"Vzz_1e21_V_per_m2": 2.72, "asymmetry": 0.06, "isotope": "2H", "quadrupole_coupling_size_MHz": 0.188, "highest_NQR_line_MHz": 0.144}, "H5": {"Vzz_1e21_V_per_m2": 2.71, "asymmetry": 0.06, "isotope": "2H", "quadrupole_coupling_size_MHz": 0.187, "highest_NQR_line_MHz": 0.144}, "H6": {"Vzz_1e21_V_per_m2": 2.66, "asymmetry": 0.05, "isotope": "2H", "quadrupole_coupling_size_MHz": 0.184, "highest_NQR_line_MHz": 0.14}, "H7": {"Vzz_1e21_V_per_m2": 2.69, "asymmetry": 0.07, "isotope": "2H", "quadrupole_coupling_size_MHz": 0.186, "highest_NQR_line_MHz": 0.143}, "H8": {"Vzz_1e21_V_per_m2": 2.79, "asymmetry": 0.01, "isotope": "2H", "quadrupole_coupling_size_MHz": 0.193, "highest_NQR_line_MHz": 0.145}, "H9": {"Vzz_1e21_V_per_m2": 2.75, "asymmetry": 0.01, "isotope": "2H", "quadrupole_coupling_size_MHz": 0.19, "highest_NQR_line_MHz": 0.143}, "H10": {"Vzz_1e21_V_per_m2": 2.75, "asymmetry": 0.06, "isotope": "2H", "quadrupole_coupling_size_MHz": 0.19, "highest_NQR_line_MHz": 0.146}, "H11": {"Vzz_1e21_V_per_m2": 2.8, "asymmetry": 0.0, "isotope": "2H", "quadrupole_coupling_size_MHz": 0.194, "highest_NQR_line_MHz": 0.145}, "H12": {"Vzz_1e21_V_per_m2": 2.81, "asymmetry": 0.01, "isotope": "2H", "quadrupole_coupling_size_MHz": 0.194, "highest_NQR_line_MHz": 0.146}, "H13": {"Vzz_1e21_V_per_m2": 2.67, "asymmetry": 0.05, "isotope": "2H", "quadrupole_coupling_size_MHz": 0.184, "highest_NQR_line_MHz": 0.141}, "H14": {"Vzz_1e21_V_per_m2": 2.77, "asymmetry": 0.01, "isotope": "2H", "quadrupole_coupling_size_MHz": 0.192, "highest_NQR_line_MHz": 0.144}, "H15": {"Vzz_1e21_V_per_m2": 2.78, "asymmetry": 0.02, "isotope": "2H", "quadrupole_coupling_size_MHz": 0.192, "highest_NQR_line_MHz": 0.145}, "H16": {"Vzz_1e21_V_per_m2": 2.74, "asymmetry": 0.08, "isotope": "2H", "quadrupole_coupling_size_MHz": 0.189, "highest_NQR_line_MHz": 0.146}, "C1": {"Vzz_1e21_V_per_m2": 4.86, "asymmetry": 0.05}, "C2": {"Vzz_1e21_V_per_m2": 1.06, "asymmetry": 0.91}, "C3": {"Vzz_1e21_V_per_m2": 4.87, "asymmetry": 0.16}, "C4": {"Vzz_1e21_V_per_m2": 5.25, "asymmetry": 0.11}, "C5": {"Vzz_1e21_V_per_m2": 0.77, "asymmetry": 0.99}, "C6": {"Vzz_1e21_V_per_m2": 1.01, "asymmetry": 0.83}, "C7": {"Vzz_1e21_V_per_m2": 4.84, "asymmetry": 0.13}, "C8": {"Vzz_1e21_V_per_m2": 0.91, "asymmetry": 0.77}, "O1": {"Vzz_1e21_V_per_m2": -18.2, "asymmetry": 0.8, "isotope": "17O", "quadrupole_coupling_size_MHz": 11.2, "highest_NQR_line_MHz": 3.07}, "O2": {"Vzz_1e21_V_per_m2": 2.13, "asymmetry": 0.27, "isotope": "17O", "quadrupole_coupling_size_MHz": 1.32, "highest_NQR_line_MHz": 0.39}, "O3": {"Vzz_1e21_V_per_m2": -18.0, "asymmetry": 0.74, "isotope": "17O", "quadrupole_coupling_size_MHz": 11.1, "highest_NQR_line_MHz": 3.08}, "O4": {"Vzz_1e21_V_per_m2": 2.24, "asymmetry": 0.14, "isotope": "17O", "quadrupole_coupling_size_MHz": 1.38, "highest_NQR_line_MHz": 0.414}, "Cl1": {"Vzz_1e21_V_per_m2": -6.07, "asymmetry": 0.6, "Vzz_axis": "at 21° to the line to its nearest atom, an H", "isotope": "35Cl", "quadrupole_coupling_size_MHz": 12.0, "highest_NQR_line_MHz": 6.34}, "Cl2": {"Vzz_1e21_V_per_m2": 6.29, "asymmetry": 0.76, "Vzz_axis": "towards a neighbouring Pu", "isotope": "35Cl", "quadrupole_coupling_size_MHz": 12.4, "highest_NQR_line_MHz": 6.79}}}, "structure": {"cell": {"a": 6.943, "b": 9.521, "c": 10.142, "alpha": 77.58, "beta": 79.01, "gamma": 80.23}, "sites": [["Pu", "2i", 0.1128, 0.3634, 0.1929], ["H", "2i", 0.0484, 0.1511, 0.6621], ["H", "2i", 0.0442, 0.1782, 0.8307], ["H", "2i", 0.098, 0.0446, 0.0684], ["H", "2i", 0.0693, 0.6109, 0.4185], ["H", "2i", 0.2159, 0.9878, 0.2165], ["H", "2i", 0.259, 0.4765, 0.4802], ["H", "2i", 0.2514, 0.8902, 0.6022], ["H", "2i", 0.2736, 0.7953, 0.3948], ["H", "2i", 0.3127, 0.9721, 0.8643], ["H", "2i", 0.3244, 0.7724, 0.7526], ["H", "2i", 0.3439, 0.3105, 0.7345], ["H", "2i", 0.3864, 0.0577, 0.6923], ["H", "2i", 0.4297, 0.5487, 0.7253], ["H", "2i", 0.4403, 0.6637, 0.4798], ["H", "2i", 0.4586, 0.7753, 0.1768], ["H", "2i", 0.4919, 0.4581, 0.8882], ["C", "2i", 0.0735, 0.0154, 0.1802], ["C", "2i", 0.0671, 0.0969, 0.7661], ["C", "2i", 0.2273, 0.5725, 0.4022], ["C", "2i", 0.2348, 0.8726, 0.7136], ["C", "2i", 0.27, 1.0039, 0.7625], ["C", "2i", 0.3603, 0.6886, 0.3931], ["C", "2i", 0.4805, 0.5434, 0.2207], ["C", "2i", 0.4968, 0.3147, 0.7433], ["O", "2i", 0.0271, 0.8562, 0.7675], ["O", "2i", 0.0943, 0.5675, 0.7025], ["O", "2i", 0.2746, 0.5282, 0.2706], ["O", "2i", 0.3194, 0.2927, 0.0891], ["Cl", "2i", 0.1199, 0.6297, 0.0072], ["Cl", "2i", 0.2634, 0.2037, 0.4089]], "relaxed_in": "r²SCAN+rVV10", "starting_structure": "a measured one from the Crystallography Open Database"}, "ground_state": {"method": "r²SCAN+rVV10", "program": "dft", "energy_above_hull_meV_per_atom": 180, "magnetic_order": "ferromagnetic", "kind_of_order_is_decided_in_this_method": false}, "notes_on_the_results": {"notes": ["In 10²¹ V/m², Vzz comes out as +131 (asymmetry 0.13) at Pu. That isn't given as a value, since the f shell may be partly filled, and this calculation can't be relied on for which of its orbitals are filled.", "By Löwdin's projections, Cl1's p orbital along the axis of Vzz holds 1.89 electrons, and the two across it 1.76 each on average; Cl2's p orbital along the axis of Vzz holds 1.75 electrons, and the two across it 1.87 each on average. These counts move charge from anions to cations, so they compare only between sites with like neighbours, and to about 0.03 electron. In our tests an imbalance of under 0.2 electron followed the gradient poorly.", "Where the asymmetry is near 1, Vzz's sign and axis say little.", "The remaining notes are on the crystal's structure and ground state.", "Its volume ends 5% smaller than in the measured structure from which it began. The calculation leaves out thermal and zero-point expansion.", "The ground state's moments on plutonium are the spins alone, without the orbital moments that spin–orbit coupling brings. The real moments on plutonium, and their order, may be quite different, or they may vanish.", "The magnetic order is undecided, since the lowest states are too close to rank with confidence."]}, "run_times": {"this_property": ["r²SCAN+rVV10 single point with electric field gradients (62 atoms, 64 k-points, spin-polarised): 3.7 min on 16 vCPUs (Intel Xeon).", "r²SCAN+rVV10 single point (62 atoms, 64 k-points, spin-polarised): 4.4 min on 16 vCPUs (AMD EPYC).", "Together these used 2.2 vCPU-hours."]}}